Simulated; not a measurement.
{"formula": "Zn2PN3", "space_group": "Cmc2_1", "property": "dielectric response", "method": {"name": "r²SCAN perturbation theory, at 0 K", "program": "dft", "known_error": "In our tests against measurements, in r²SCAN, electronic permittivities of main-group and closed-shell compounds were typically 4% too high (65 crystals), and static ones under 20 were 4% off (85, mostly measured at room temperature)."}, "notes": ["The indices and the reflectance, at normal incidence, hold well below the gap and above the vibrations, and the polarisability is by Clausius and Mossotti's relation. A single permittivity is a mean over directions, and the single index and the reflectance follow from the mean electronic permittivity. The principal indices are listed lowest first, and the birefringence is their spread.", "Tensors have x along a and y in the plane of a and b, and a Born tensor is that of the atom at its site's listed position, with a row for each direction of the field. An element's sites are numbered in the structure's order.", "The listed frequencies are harmonic, at Γ and transverse, with each degenerate set given once. Stability away from Γ wasn't calculated.", "The static permittivity is for a cell that keeps its shape, so it leaves out any part from a piezoelectric strain.", "The remaining notes are on the crystal's structure and ground state.", "The gap in r²SCAN is typically 20 to 30% too narrow, by our tests."], "structure": {"cell": {"a": 9.329, "b": 5.448, "c": 4.931}, "sites": [["Zn", "8b", 0.1649, 0.1593, 0], ["P", "4a", 0, 0.3401, 0.4871], ["N", "4a", 0, 0.3811, 0.8335], ["N", "8b", 0.1445, 0.1958, 0.4043]], "relaxed_in": "r²SCAN", "starting_structure": "a calculated one from the Materials Project"}, "values": {"static_permittivity": 10.5, "electronic_permittivity": 5.03, "ionic_permittivity": 5.43, "refractive_index": 2.24, "principal_refractive_indices": [2.237, 2.239, 2.25], "birefringence": 0.014, "reflectance_below_the_gap": 0.147, "electronic_polarisability_Å3_per_formula_unit": 8.57, "static_permittivity_tensor": [[10.1, 0, 0], [0, 9.83, 0], [0, 0, 11.4]], "electronic_permittivity_tensor": [[5.01, 0, 0], [0, 5.0, 0], [0, 0, 5.06]], "born_charges_e": [{"site": "Zn", "mean": 2.06, "tensor": [[2.04, 0.1, -0.07], [-0.03, 2.04, 0.02], [0.01, -0.02, 2.1]]}, {"site": "P", "mean": 3.7, "tensor": [[3.8, 0, 0], [0, 3.59, 0.23], [0, -0.05, 3.69]]}, {"site": "N1", "mean": -2.75, "tensor": [[-1.93, 0, 0], [0, -2.9, -0.63], [0, -0.58, -3.41]]}, {"site": "N2", "mean": -2.54, "tensor": [[-2.98, 0.43, 0.26], [0.55, -2.39, -0.21], [0.2, -0.08, -2.24]]}], "infrared_active_frequencies_cm-1": [141, 167, 179, 199, 202, 212, 264, 291, 303, 412, 481, 505, 526, 532, 601, 611, 623, 640, 649, 708, 852, 869, 943, 974, 991], "permittivity_that_each_adds": [0.07, 0.03, 0.04, 0.02, 0.06, 0.03, 0.67, 0.88, 0.69, 0.0, 0.1, 0.02, 0.67, 0.0, 0.33, 0.47, 0.26, 0.0, 0.0, 0.15, 0.17, 0.32, 0.03, 0.38, 0.03], "other_optical_frequencies_cm-1": [131, 160, 198, 388, 435, 557, 567, 976], "highest_polar_longitudinal_frequency_cm-1": 1095}, "ground_state": {"method": "r²SCAN", "program": "dft", "energy_above_hull_meV_per_atom": 0, "magnetic_order": "none"}, "notes_on_the_results": {"notes": ["Of the 5.43 that the ions add to the mean permittivity, 0.88 comes from the vibration at 291 cm⁻¹ (kinetic energy 41% N, 37% Zn and 23% P), 0.69 from that at 303 cm⁻¹ (38% Zn, 31% P and 30% N) and 0.67 from that at 264 cm⁻¹ (40% P, 34% Zn and 27% N). The polar vibrations' mean frequency, weighted by what each adds and taken over inverse squares, is 371 cm⁻¹. That leaves out those under 179 cm⁻¹, which together add only 0.10.", "The lowest optical vibration's kinetic energy is 91% Zn, and the highest one's 82% N and 18% P."]}, "run_times": {"this_property": ["r²SCAN DFPT Γ-point phonons, permittivity and Born charges with their ground state (12 atoms, 72 k-points, 288-point k-mesh for the field's response in a reduced basis): 2.0 min on 16 vCPUs (AMD EPYC)."]}}